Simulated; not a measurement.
{"material": "amorphous In₆₇Ga₃₃ oxide", "nominal_atomic_percent": {"Ga": 13.2, "In": 26.8, "O": 60.0}, "how_its_cells_were_made": "The learned potential PET-MAD-S 1.6 cooled 6 melts of about 100 atoms (starting temperature 3300 to 3800 K) at 72 to 250 K/ps, with its pressure corrected to DFT's, to 45% of their starting temperature, and then to 300 K in a few ps. VASP, in r²SCAN+rVV10 without spin, then relaxed each glass's atoms and volume at 0 K. Springs kept the hot anions from pairing. So fast a quench leaves more disorder than a real glass has, and the composition may really crystallise or unmix.", "cell": "Number 2 of 6. One cell's values scatter about the glass's.", "atoms_in_the_cell": {"Ga": 13, "In": 27, "O": 60}, "structure": {"method": "A learned potential's quench, last relaxed in r²SCAN+rVV10 by our DFT code.", "cubic_cell_side_angstrom": 10.906, "positions_angstrom": {"Ga": [[6.16, 7.54, 8.56], [9.14, 7.36, 10.43], [9.24, 10.37, 0.48], [6.89, 6.35, 1.81], [5.6, 2.36, 8.55], [10.75, 4.47, 10.4], [2.49, 4.03, 9.03], [8.49, 5.78, 4.69], [0.7, 5.3, 4.71], [5.95, 8.71, 3.54], [4.56, 7.12, 5.92], [4.22, 4.16, 6.56], [8.33, 5.33, 8.3]], "In": [[3.72, 5.87, 3.27], [2.48, 1.44, 7.47], [2.98, 6.85, 10.43], [10.08, 0.41, 6.1], [7.69, 0.66, 3.37], [1.62, 1.19, 0.15], [3.11, 8.84, 2.55], [2.74, 3.77, 1.2], [9.29, 8.16, 6.93], [6.43, 9.35, 0.18], [10.49, 3.27, 2.66], [3.74, 9.77, 9.1], [1.62, 6.74, 7.67], [7.95, 10.87, 8.39], [0.43, 9.74, 9.0], [0.59, 10.61, 2.69], [2.48, 2.16, 4.21], [10.54, 3.72, 6.96], [9.0, 8.75, 3.45], [4.45, 0.52, 1.63], [7.39, 3.25, 5.94], [0.48, 6.64, 2.08], [6.08, 3.38, 3.0], [2.12, 9.53, 5.89], [5.74, 4.79, 10.61], [5.16, 0.58, 5.58], [7.96, 2.43, 0.57]], "O": [[3.89, 0.57, 3.81], [1.35, 5.64, 9.48], [1.18, 1.79, 2.61], [3.48, 2.0, 0.64], [8.03, 9.94, 1.85], [7.06, 4.52, 1.36], [3.29, 5.22, 7.74], [10.08, 0.34, 8.28], [3.93, 3.74, 3.01], [5.07, 6.2, 1.66], [10.58, 8.55, 2.18], [4.42, 7.89, 4.15], [2.5, 7.16, 1.48], [6.44, 1.97, 4.63], [6.28, 1.59, 1.86], [6.54, 10.14, 4.46], [0.3, 5.7, 6.46], [7.28, 7.41, 3.27], [0.8, 3.46, 4.75], [3.7, 4.85, 10.52], [9.63, 4.18, 8.87], [3.7, 2.47, 5.91], [1.38, 3.25, 10.45], [5.89, 3.75, 7.27], [8.54, 5.0, 6.48], [9.82, 3.31, 0.61], [9.83, 9.04, 10.27], [6.56, 2.99, 9.97], [1.28, 0.6, 5.87], [2.07, 8.38, 9.29], [4.97, 10.69, 10.47], [9.16, 6.98, 8.58], [1.69, 9.36, 3.94], [10.0, 5.33, 3.64], [7.1, 4.67, 4.29], [2.44, 10.4, 1.36], [9.7, 10.7, 4.02], [10.73, 0.38, 0.83], [3.06, 7.85, 6.65], [10.18, 6.12, 0.35], [3.74, 10.57, 7.02], [1.09, 4.65, 1.95], [8.48, 9.98, 6.53], [1.82, 6.46, 3.92], [6.34, 1.02, 7.5], [6.1, 7.5, 6.75], [1.37, 3.12, 7.78], [5.16, 9.31, 1.96], [9.16, 7.45, 5.06], [7.14, 9.02, 9.09], [8.61, 2.38, 2.74], [3.8, 2.57, 8.71], [9.23, 2.31, 6.17], [7.52, 7.45, 0.46], [4.72, 7.87, 9.7], [0.44, 8.69, 7.1], [2.01, 0.21, 9.21], [4.4, 5.42, 5.23], [6.76, 5.85, 9.12], [7.98, 0.48, 10.47]]}}, "density": {"method": "The volume that VASP's r²SCAN+rVV10 gave after the learned potential's quench.", "known_error": "It was 4% from the measured density (root mean square) in 45 oxide glasses and dense films.", "g_per_cm3": 6.36}, "thermal_conductivity": {"method": "Calculated by the harmonic theory of Allen and Feldman, in r²SCAN+rVV10 without spin, by our plane-wave PAW DFT code. That relaxed the cell's atoms again at its volume, to 0.003 eV/Å, and found its force constants by perturbation theory, at 500 eV and Γ. They were interpolated to 4×4×4 wavevectors, with the long-ranged forces of the Born charges. A mode's diffusivity sums its couplings to the others by the heat flux, and we gave that sum's delta function a Gaussian's standard deviation of 1 meV, which is four spacings of the lower half of the modes. The modes have Bose–Einstein statistics, and the structure is frozen at every temperature. Anharmonicity, the long free paths of sound waves, any electrons' heat and a film's interfaces are left out.", "known_error": "It usually reads low, and it failed its check on films. For about 55 bulk oxide glasses at room temperature, it gave a median 0.8 of the measured value, and 0.65 to 1.1 for eight in ten. About a quarter of those were measured as diffusivities, which we multiplied by our own heat capacities. For 19 oxide and nitride films the median was 0.8 too, but that range was 0.5 to 1.6, and it predicted the changes between one laboratory's films no better than assuming none. In–Zn and In–Ga–Zn oxides read 0.45 to 0.75, and no oxide of Hf or Zr could be checked. Other temperatures are nearly unchecked, and the cold values can be much lower still, as Si₃N₄'s was at 100 K.", "at_300_k_w_per_m_k": 0.751, "along_x_y_and_z_at_300_k_w_per_m_k": [0.723, 0.777, 0.754], "by_temperature_w_per_m_k": {"100 K": 0.436, "150 K": 0.565, "200 K": 0.652, "250 K": 0.711, "300 K": 0.751, "400 K": 0.801, "500 K": 0.827, "600 K": 0.843}}, "dielectric_response": {"method": "Perturbation theory in r²SCAN+rVV10 by our DFT code, on a shifted 2×2×2 mesh, with the ions' part from the harmonic modes at Γ. One soft mode can dominate that part in a cell.", "known_error": "These weren't themselves checked against measurements. In 356 oxide cells both constants were a median 2% above those of a method in VASP, whose static constant erred by about 25% against measured oxides. That one was 1.6 to 1.8 times too high for five of nine films with much La or Zr, and only 0.4 to 0.6 of the four highest measured constants, those of Nb₂O₅, SrTa₂O₆, LaLuO₃ and a bismuth borate.", "electronic_dielectric_constant": 4.25, "static_dielectric_constant": 16.9, "mean_born_charges_e": {"Ga": 2.94, "In": 3.24, "O": -2.1}}, "notes_on_the_results": {"remarks": ["1 of the 6 melts showed Bragg peaks at first, and ended amorphous only when cooled again, faster."]}, "run_times": ["r²SCAN+rVV10 relaxation, perturbation theory with a field and Allen–Feldman sums in our DFT code (100 atoms): 694 s on 16 vCPUs (AMD EPYC)."]}